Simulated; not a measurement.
{"formula": "Ni4CdP3", "space_group": "Imm2", "property": "electric field gradients and quadrupole couplings", "method": {"name": "r²SCAN", "program": "our DFT code", "known_error": "In our tests on 74 crystals, 83 quadrupole couplings of various elements lay typically 10% from the measured ones, and within 25% four times in five, though small ones can be far off."}, "notes": ["The gradients are for atoms at rest. Vzz is the tensor's principal value of largest size. A coupling is the size of eQVzz/h, for the isotope's tabulated quadrupole moment Q (Stone, IAEA, INDC(NDS)-0833, 2021). A site's number counts its element's sites in the structure's order."], "caution": "Some of these results are doubtful; see the notes after them.", "values": {"sites": {"Ni1": {"Vzz_1e21_V_per_m2": 2.51, "asymmetry": 0.22, "Vzz_axis": "along a", "isotope": "61Ni", "quadrupole_coupling_size_MHz": 9.83, "highest_NQR_line_MHz": 4.96}, "Ni2": {"Vzz_1e21_V_per_m2": 2.3, "asymmetry": 0.38, "Vzz_axis": "at 20° to its shortest bond (to P)", "isotope": "61Ni", "quadrupole_coupling_size_MHz": 9.03, "highest_NQR_line_MHz": 4.62}, "Cd": {"Vzz_1e21_V_per_m2": 3.82, "asymmetry": 0.21}, "P1": {"Vzz_1e21_V_per_m2": 4.63, "asymmetry": 0.7}, "P2": {"Vzz_1e21_V_per_m2": -1.46, "asymmetry": 0.68}}}, "structure": {"cell": {"a": 3.336, "b": 10.873, "c": 5.691}, "sites": [["Ni", "4d", 0, 0.1244, 0], ["Ni", "4d", 0, 0.3374, 0.1388], ["Cd", "2a", 0, 0, 0.4157], ["P", "2b", 0, 0.5, 0.363], ["P", "4d", 0, 0.2932, 0.7529]], "relaxed_in": "r²SCAN", "starting_structure": "a calculated one, made by putting other elements into a structure from the Materials Project or the Crystallography Open Database and relaxing it with the learned potential PET-OMat"}, "ground_state": {"method": "r²SCAN", "program": "our DFT code", "energy_above_hull_meV_per_atom": 3, "magnetic_order": "none"}, "notes_on_the_results": {"notes": ["By Löwdin's projections, Ni1's d orbitals hold 8.86 electrons, and dxy + dx²−y² − (dxz + dyz)/2 − dz² is +0.07, with z along the axis of Vzz; Ni2's d orbitals hold 8.90 electrons, and dxy + dx²−y² − (dxz + dyz)/2 − dz² is +0.16, with z along the axis of Vzz. These counts move charge from anions to cations, so they compare only between sites with like neighbours, and to about 0.03 electron. A positive imbalance makes Vzz more positive, but uneven p orbitals, which aren't counted, often outweigh it.", "The gradient at Ni1 and Ni2 is less sure than the known error says. In our repeats of gradients over 0.3 × 10²¹ V/m² that passed our other checks, our DFT code's and VASP's sizes differed by over a quarter at 17 of 48 sites of Ni and 12 of 44 of Ir, against 4% of all others.", "At Cd, P1 and P2, a coarser mesh of k-points may change the gradient by up to a quarter, or by 0.04 × 10²¹ V/m² where it is small."]}, "run_times": {"this_property": ["Our DFT code, r²SCAN single point with electric field gradients, 2 runs (8 atoms): 22 s (3,840 k-points) and 35 s (2,000 k-points) on 16 vCPUs.", "Our DFT code, r²SCAN single point (8 atoms, 960 k-points): 69 s on 4 vCPUs (Intel Xeon).", "Together these used 20 vCPU-minutes."]}}